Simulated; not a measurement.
{"formula": "BaV8O16", "space_group": "P-1", "property": "orbital make-up of the electronic states", "method": {"name": "r²SCAN+U (U = 1 eV on V), with Löwdin's projections of the states", "program": "our DFT code", "known_error": "In our tests on eleven compounds of Cr to Ni, VASP's U, which acts on other orbitals than our DFT code's, gave the d states 1 to 9 points more of the valence edge, in one made the lowest empty state another band's, and moved the d states' centre up by up to 0.4 eV and the anion's p down by up to 0.6 in the five where those were compared, while another choice of orbitals often changes a share by 10 to 60% of itself."}, "notes": ["Our DFT code projects the states on free atoms' orbitals, made orthogonal by Löwdin's method, and our own script averages over energy, so counts and shares are approximate.", "A shell's centre is the mean energy of the middle 80% of its filled states, over all its element's atoms, and its marks are the means around their 10% and 90% points. Its count includes its share of the bonds, so a formally empty shell has one too.", "What a shell has below the lowest energy that is counted, as in the 2s bands of N, O and F, is left out, so its count can be short.", "Energies are from the valence-band top, and states are counted down to −12 eV, or −17 for Ba 5p. A shell may have gaps between its marks, so its centre is a mean and needn't be a level. Weight in a distant band can pull a mark far out, and the centre too.", "The U lowers the filled states of the shell that it acts on and raises the empty ones, so these figures depend on its size.", "The shares of the highest filled and the lowest empty state are means over any states that are degenerate with them. Those within 0.3 eV can differ, since a flatter band nearby can outweigh that state.", "The rest of the states lies in shells that aren't named, such as most elements' outer s, or in no orbital, as between the atoms. Most metals' empty p shells aren't projected on, so their neighbours' counts and shares take in part of that weight.", "The empty d shell of Ba is projected on for the shares, and not for the counts.", "The d shell of Ba is wide enough to take in part of the neighbours' states, so its weight in the filled states can be too high.", "These states are calculated without spin–orbit coupling, which would split Ba 5p.", "The remaining notes are on the crystal's structure and ground state.", "In our tests on oxides, the gap in r²SCAN with a U missed measured ones by 0.5 eV on average, and was about as often too wide as too narrow.", "r²SCAN+U can choose the wrong magnetic order, or give one to a crystal that really has none."], "caution": "The crystal's structure or ground state is in some doubt; see the notes after the results.", "structure": {"cell": {"a": 6.013, "b": 7.064, "c": 7.16, "alpha": 87.21, "beta": 78.24, "gamma": 77.89}, "sites": [["Ba", "1a", 0, 0, 0], ["V", "2i", 0.0842, 0.5023, 0.1793], ["V", "2i", 0.1723, 0.8154, 0.5004], ["V", "2i", 0.3361, 0.1856, 0.4885], ["V", "2i", 0.4204, 0.488, 0.8208], ["O", "2i", 0.0228, 0.2958, 0.6354], ["O", "2i", 0.1454, 0.0408, 0.3585], ["O", "2i", 0.161, 0.6369, 0.7042], ["O", "2i", 0.1613, 0.3538, 0.9615], ["O", "2i", 0.3217, 0.6439, 0.0523], ["O", "2i", 0.3265, 0.3671, 0.301], ["O", "2i", 0.3481, 0.9556, 0.6388], ["O", "2i", 0.4794, 0.7011, 0.3797]], "relaxed_in": "r²SCAN+U (U = 1 eV on V)", "starting_structure": "a calculated one from the Alexandria database"}, "values": {"filled_shells": {"Ba 5p": {"electrons_per_atom": 5.9, "centre_eV": -12.49, "lower_mark_eV": -12.5, "upper_mark_eV": -12.2}, "V 3d": {"electrons_per_atom": 2.9, "centre_eV": -3.78, "lower_mark_eV": -6.5, "upper_mark_eV": -0.5}, "O 2p": {"electrons_per_atom": 4.9, "centre_eV": -4.49, "lower_mark_eV": -6.4, "upper_mark_eV": -2.7}}, "shares_within_0.3_eV_of_the_valence_band_top_percent": {"V 3d": 80, "O 2p": 18, "the rest": 2}, "shares_within_0.3_eV_of_the_conduction_band_bottom_percent": {"V 3d": 86, "O 2p": 12, "the rest": 2}, "shares_of_the_highest_filled_state_percent": {"V 3d": 73, "O 2p": 25, "Ba 5d": 1, "the rest": 2}, "shares_of_the_lowest_empty_state_percent": {"V 3d": 86, "O 2p": 13, "the rest": 1}, "other_spins_edge_below_the_valence_band_top_eV": 2.16, "other_spins_edge_above_the_conduction_band_bottom_eV": 0.87, "top_and_bottom_have_opposite_spins": false}, "ground_state": {"method": "r²SCAN+U", "program": "our DFT code", "energy_above_hull_meV_per_atom": 5, "magnetic_order": "ferromagnetic", "kind_of_order_is_decided_in_this_method": false}, "notes_on_the_results": {"notes": ["The highest energy at which Ba 5p holds most of the states is −12.42 eV, and the next band begins 4.80 eV above that.", "The remaining notes are on the crystal's structure and ground state.", "The magnetic order is undecided, since the lowest states are too close to rank with confidence.", "The gap depends on the order: in r²SCAN+U and on the same k-points, another state, with opposed spins and no net moment, has a gap that is 0.25 eV wider.", "The electrons with a U may settle in several states, and this is the lowest that a search found in this cell."]}, "run_times": {"this_property": ["Our DFT code, r²SCAN+U single point with density of states, 2 runs (25 atoms, 100 k-points, 640-point k-mesh for the density of states, spin-polarised): 3.3 to 10 min each on 16 vCPUs (AMD EPYC).", "Of these, the runs added for the analysis of the shells (methods run: r²SCAN+U) used 2.7 vCPU-hours.", "Of these, the runs added for the analysis of the band edges (methods run: r²SCAN+U) used 53 vCPU-minutes.", "A calculation may also rest on runs that weren't added for it."]}}